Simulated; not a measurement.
{"formula": "GeSb4Te4", "space_group": "P-3m1", "property": "Mössbauer parameters", "of": {"nucleus": "121Sb"}, "method": {"name": "r²SCAN+rVV10", "program": "dft", "known_error": "In our tests its isomer shifts missed 16 measured ones by 0.5 mm/s on average, and its quadrupole couplings missed 83 measured ones of various elements, three of them Sb's, by 10% in the median."}, "notes": ["The parameters are for atoms at rest. Velocities are for the γ ray of 37.13 keV. The coupling is eQVzz, for the ground level's tabulated quadrupole moment Q of −543 mb (Stone, IAEA, INDC(NDS)-0833, 2021). A site's number counts its element's sites in the structure's order.", "The isomer shift is against InSb, from the density at the nucleus by a straight line that is fitted to the measured shifts of 16 sites. In our tests that line put InSb itself at +0.47 mm/s, and not at zero. How well it ranks similar crystals hasn't been tested.", "Spin–orbit coupling is left out, which can move the gradients at and beside Sb and Te. In our tests it moved some heavy elements' by next to nothing, and Bi's in Bi₂Se₃ by over half."], "caution": "Some of these results are doubtful; see the notes after them.", "values": {"sites": {"Sb1": {"isomer_shift_mm_per_s": -5.91, "quadrupole_coupling_mm_per_s": -0.43, "Vzz_1e21_V_per_m2": 0.98, "asymmetry": 0, "Vzz_axis": "along c"}, "Sb2": {"isomer_shift_mm_per_s": -2.91, "quadrupole_coupling_mm_per_s": 2.45, "Vzz_1e21_V_per_m2": -5.59, "asymmetry": 0, "Vzz_axis": "along c"}}, "mean_isomer_shift_mm_per_s": -4.41}, "structure": {"cell": {"a": 4.278, "c": 17.508}, "sites": [["Ge", "1a", 0, 0, 0], ["Sb", "2d", "1/3", "2/3", 0.2088], ["Sb", "2d", "1/3", "2/3", 0.5439], ["Te", "2c", 0, 0, 0.306], ["Te", "2d", "1/3", "2/3", 0.9049]], "relaxed_in": "r²SCAN+rVV10", "starting_structure": "a calculated one from the Materials Project"}, "ground_state": {"method": "r²SCAN+rVV10", "program": "dft", "energy_above_hull_meV_per_atom": 23, "magnetic_order": "none"}, "notes_on_the_results": {"notes": ["At Sb1, a coarser mesh of k-points changes the quadrupole coupling by 0.07 mm/s.", "By Löwdin's projections, Sb1's valence shell holds 1.92 s and 2.80 p electrons, of which the p orbital along the axis of Vzz holds 0.92 electrons, and the two across it 0.94 each on average; Sb2's valence shell holds 1.82 s and 3.16 p electrons, of which the p orbital along the axis of Vzz holds 1.12 electrons, and the two across it 1.02 each on average. These counts move charge from anions to cations, so they compare only between sites with like neighbours, and to about 0.03 electron. In our tests an imbalance of under 0.2 electron followed the gradient poorly. In a few test crystals an s electron was worth about −19 mm/s of shift, and a p electron +1.", "The remaining notes are on the crystal's structure and ground state.", "The ground state's bands, in r²SCAN+rVV10, touch or overlap only slightly, and that functional can close a real gap."]}, "run_times": {"this_property": ["r²SCAN+rVV10 single point with electric field gradients, 2 runs (9 atoms): 14 s (900 k-points) and 19 s (1,815 k-points) on 16 vCPUs (AMD EPYC).", "r²SCAN+rVV10 single point (9 atoms, 441 k-points): 11 s on 16 vCPUs (AMD EPYC).", "Together these used 12 vCPU-minutes."]}}